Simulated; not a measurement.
{"formula": "V5Fe4Ru", "space_group": "P4/mmm", "property": "orbital make-up of the electronic states", "method": {"name": "r²SCAN, with Löwdin's projections of the states", "program": "our DFT code", "known_error": "In our tests on 61 crystals, our DFT code and VASP agreed within 0.05 eV on a centre and 1 point on a share nine times in ten, but another choice of orbitals often changes a share by 10 to 60% of itself, and typically moves a centre by 0.1 eV, or by 0.3 for an early metal's d and 0.7 for a metal's p."}, "notes": ["Our DFT code projects the states on free atoms' orbitals, made orthogonal by Löwdin's method, and our own script averages over energy, so counts and shares are approximate.", "A shell's centre is the mean energy of the middle 80% of its filled states, over all its element's atoms, and its marks are the means around their 10% and 90% points. Its count includes its share of the bonds, so a formally empty shell has one too.", "Energies are from the Fermi level, and states are counted down to −12 eV, or −17 for V 3d. A shell may have gaps between its marks, so its centre is a mean and needn't be a level. Weight in a distant band can pull a mark far out, and the centre too.", "Densities of states are of both spins, and are converged to about 5%, except beside narrow peaks and in dips. Those at the Fermi level are averaged over about 0.1 eV, so beside a steep edge they take in its tail.", "The rest of the states lies in shells that aren't named, such as most elements' outer s, or in no orbital, as between the atoms. Most metals' empty p shells aren't projected on, so their neighbours' counts and shares take in part of that weight.", "The remaining notes are on the crystal's structure and ground state.", "r²SCAN puts the magnetic metals Cr, Fe and Co too low in energy beside many of their compounds, so one that has been made can seem unstable, most of all where that element is among its competing phases.", "r²SCAN can give a metal moments that are too large, or that the real one lacks, and can choose the wrong order."], "values": {"filled_shells": {"V 3d": {"electrons_per_atom": 3.9, "centre_eV": -2.42, "lower_mark_eV": -4.5, "upper_mark_eV": -0.5}, "Fe 3d": {"electrons_per_atom": 6.7, "centre_eV": -3.02, "lower_mark_eV": -4.5, "upper_mark_eV": -1.2}, "Ru 4d": {"electrons_per_atom": 7.3, "centre_eV": -3.51, "lower_mark_eV": -5.1, "upper_mark_eV": -1.7}}, "states_at_the_fermi_level_per_eV_per_atom": 0.99, "mean_states_per_eV_per_atom_in_ranges_from_the_fermi_level": {"−1.5 to 0 eV": 0.74, "−0.3 to 0 eV": 0.75, "0 to 0.3 eV": 1.15, "0 to 1.5 eV": 1.47}, "shares_at_the_fermi_level_percent": {"V 3d": 63, "Fe 3d": 21, "Ru 4d": 6, "the rest": 10}, "states_at_the_fermi_level_per_eV_per_atom_of_its_element": {"V 3d": 1.25, "Fe 3d": 0.52, "Ru 4d": 0.56}}, "structure": {"cell": {"a": 2.941, "c": 14.732}, "sites": [["V", "1a", 0, 0, 0], ["V", "2g", 0, 0, 0.1987], ["V", "2g", 0, 0, 0.3956], ["Fe", "2h", 0.5, 0.5, 0.0997], ["Fe", "2h", 0.5, 0.5, 0.299], ["Ru", "1d", 0.5, 0.5, 0.5]], "relaxed_in": "r²SCAN", "starting_structure": "a calculated one from the Alexandria database"}, "ground_state": {"method": "r²SCAN", "program": "our DFT code", "energy_above_hull_meV_per_atom": 104, "magnetic_order": "ferrimagnetic"}, "notes_on_the_results": {"notes": ["Within 1.5 eV of the Fermi level the density of states, per eV and atom and averaged over about 0.1 eV, is highest (1.86) at the upper end of that range. Within 1.5 eV of the Fermi level it is lowest (0.55) at −0.60 eV."]}, "run_times": {"this_property": ["Our DFT code, r²SCAN single point with density of states (10 atoms, 432 k-points, 2,420-point k-mesh for the density of states, spin-polarised): 53 s on 16 vCPUs (Intel Xeon)."]}}